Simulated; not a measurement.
{"film": "hydrogenated amorphous silicon nitride (SiN:H) with 20% H", "guest": "Mn", "charge": "0", "method": "Plane-wave PAW DFT in our DFT code, at Γ, in fixed periodic cells with one added atom of the guest. Many starts were proposed by a learned potential, and r²SCAN found every structure here, with a cutoff of 330 eV, coarse grids and a held total spin. Energies are single points at those structures, with a free spin and the program's search for lower electronic states, in r²SCAN, r²SCAN+rVV10 and PBEsol at 570 eV, and in HSE06 and DD-PBE0 at 510 eV. (The cutoffs are smooth, and the program's warnings quote their upper ends, 10% higher.) Another method may prefer another site, spin or path than r²SCAN's. DD-PBE0 is PBE0 with 1/ε∞ of exact exchange, here 0.28. A full shell with a wide gap was tested for a magnetic state only in r²SCAN. There is no spin–orbit coupling, and no thermal or zero-point term. A cell's highest filled and lowest empty Kohn–Sham levels are given where they lie at the guest, shifted for its images, which can put them outside the gap.", "cells": "The film is modelled by 5 periodic cells, with no surface, which were chosen from 12 for a low energy and a wide gap. Each was built from chosen groups, with no dangling bond, by Wooten, Winer and Weaire's bond switching on our own rough springs, at a chosen 2.5 g/cm³, so its chemistry is assumed, and a deposited film has more defects. The learned potential PET-MAD-S 1.6 then relaxed each, with or without a brief anneal, and kept whichever of 40 or more local disturbances lowered it, and r²SCAN+rVV10 relaxed it to zero stress. This record uses 4 of them. Once relaxed, the fourth has one twofold N.", "check_against_measurements": "This film and charge haven't been checked. In the method's main check, which it missed, singly charged ions' barriers in SiO₂ and As₂Se₃ were about a quarter too low. Six looser comparisons were from 56% too low to 31% too high, and four disputed or doubtful measurements were missed by factors of 2 to 9.", "known_errors": "Cells' barriers scatter by a median 21% of their mean. A missed chain leaves a barrier too high, and a missed site too low. Searched twice as hard from another seed, 11 barriers under 2.8 eV moved by a mean of 7% (37% at worst). Higher ones are usually too high: 11 moved by a mean of 12% (39% at worst), mostly downwards. The RPA, at r²SCAN's structures, differed from 113 full shells' barriers by a mean of 4%, and VASP's r²SCAN from 14 barriers by 1%. In cells four times as large, 9 barriers at charge +1 moved by a mean of 1.4%, and 3 other saddles weren't found again. Real films have rarer and deeper traps, and other defects, than a few small cells do.", "film_alone": {"atoms_in_a_cell": {"Si": 44, "N": 62, "H": 26}, "density_g_per_cm3": 2.55, "r²SCAN_permittivity_at_Γ_as_a_median_of_three_cells": {"static": 6.71, "optical": 3.53}, "gap_at_Γ_eV": {"r²SCAN": 4.3, "r²SCAN+rVV10": 4.19, "PBEsol": 3.71, "HSE06": 5.17, "DD-PBE0": 6.19}, "flaws_summed_over_these_cells": {"N with 4 bonds": 1, "N with 2 bonds": 1}}, "definitions": "A cell's barrier is the highest top on the lowest chain of hops found that takes the guest from its lowest site to a site at least 10 Å away, and counts from the lowest site. The search, in r²SCAN, pulled the guest from the low sites in many directions, ran elastic bands between some of them, converged the saddles that mattered, and relaxed to both sides of each. The other methods were run only at the first site and r²SCAN's one or two highest tops, so they can miss their own highest. It's that atom's own barrier, with no field and no other defect. The charge is the whole cell's, and the barrier has no correction for its images. The film's strain energy is that of its atoms as they stand, with the guest taken away, over the untouched film. Its lasting change compares the last site with the first, each emptied and relaxed. Two of the film's atoms count as bonded up to 0.33 Å over their covalent radii's sum, unless both are Si, Ge, B or P and they share two or more N, O or C neighbours. A bond is listed as broken or made only if their distance also changes by over 0.5 Å, and a metal's contacts with metals, Si or Ge aren't listed.", "this_charge's_mean_energy_over_the_stablest_at_mid-gap_eV": {"r²SCAN": 0.0, "HSE06": 0.0}, "mean_barrier_eV": {"r²SCAN": 2.69, "r²SCAN+rVV10": 2.69, "PBEsol": 2.44, "HSE06": 2.67, "DD-PBE0": 2.7}, "methods_spread_percent_of_r²SCAN's": 10, "methods_agree_on_the_cells'_order": true, "rates": {"about": "log₁₀ of the rate a second of such a move, from each method's mean barrier, with an assumed prefactor of 10¹³ a second, no field, and the film and the charge unchanged. An error of 0.2 eV is 1.5 powers of ten at 400 °C.", "100 °C": {"r²SCAN": -23.3, "r²SCAN+rVV10": -23.3, "PBEsol": -20.0, "HSE06": -23.1, "DD-PBE0": -23.5, "r²SCAN's_slowest_and_fastest_cells": [-30.4, -18.5]}, "400 °C": {"r²SCAN": -7.1, "r²SCAN+rVV10": -7.1, "PBEsol": -5.3, "HSE06": -7.0, "DD-PBE0": -7.2, "r²SCAN's_slowest_and_fastest_cells": [-11.1, -4.4]}}, "by_cell": {"cell 1": {"search": "9 paths that a learned potential proposed, 524 pulls (26 of them drawing together atoms of the film that had lost a bond) and 17 bands met 199 sites and 57 converged saddles, in 19,524 force calls, of which the last 7,263 gained little or nothing. It had gone on from a lower site that was found after it first ended.", "barrier_eV": {"r²SCAN": 3.21, "r²SCAN+rVV10": 3.22, "PBEsol": 2.72, "HSE06": 3.24, "DD-PBE0": 3.28}, "r²SCAN": {"lowest_site": {"film's_bonds_changed": {"broken": {"Si–N": 1, "N–H": 1}, "made": {"Si–H": 1}}, "neighbours_Å": "N 1.96, N 2.19, N 2.27, N 2.50", "guest's_Bader_charge_e": 1.37, "cell's_moment_μB": 5.0, "guest's_Hirshfeld_moment_μB": 4.49, "highest_filled_level": {"over_the_film's_valence_edge_eV": 0.29, "share_on_the_guest": 0.4}, "lowest_empty_level": {"over_the_film's_valence_edge_eV": 3.54, "share_on_the_guest": 0.81}, "film's_strain_energy_eV": 4.54, "atoms_within_3.6_Å_of_the_guest_xyz": "N -1.56 0.88 -0.79; N 0.33 -2.09 0.57; N 0.53 1.87 1.16; N -0.96 -0.44 2.27; Si 0.46 -1.53 2.24; N 2.42 -1.22 -0.95; Si 1.31 2.68 -0.25; N 0.37 2.45 -1.71; Si -1.31 2.49 -1.18; N 1.81 -0.49 2.42; Si 1.48 -2.60 -0.65; Si 1.54 1.23 2.50; H 2.37 -1.01 -1.95; N 2.71 1.76 -0.59; Si -2.54 -1.18 1.77; Si -3.21 0.58 -0.61; H 0.64 -2.80 -1.85; N -3.30 -1.01 0.18; Si -1.02 -3.26 0.57; H -1.65 -2.97 -0.72; H -0.89 -1.28 -3.11; Si -0.87 2.98 1.67"}, "highest_top": {"distance_from_the_lowest_site_Å": 3.7, "film's_bonds_changed_since_then": "none", "neighbours_Å": "N 2.00, N 2.00, N 2.17, N 2.43, N 2.44, Si 2.46, Si 2.46, N 2.60", "guest's_Bader_charge_e": 1.28, "cell's_moment_μB": 5.0, "guest's_Hirshfeld_moment_μB": 4.18, "highest_filled_level": {"over_the_film's_valence_edge_eV": 0.81, "share_on_the_guest": 0.37}, "lowest_empty_level": {"over_the_film's_valence_edge_eV": 2.64, "share_on_the_guest": 0.62}, "film's_strain_energy_eV": 5.43, "atoms_within_3.6_Å_of_the_guest_xyz": "N -1.16 0.62 -1.50; N 1.13 1.12 1.21; N -0.38 -1.68 1.31; N 1.43 -0.06 -1.97; N -1.87 1.14 1.08; Si -0.07 -0.56 -2.39; Si 0.69 -2.37 0.09; H -2.04 0.11 -1.44; N -0.18 -2.11 -1.49; H -1.37 -1.87 1.17; Si -0.54 1.46 2.17; Si -1.69 2.03 -0.44; N 2.16 -1.55 0.71; Si 2.13 -0.27 1.89; Si 2.37 1.93 0.04; Si -0.22 -1.26 3.06; N -0.95 0.26 3.33; Si 1.78 1.39 -2.69"}, "hops": [{"top_eV": 3.21, "neighbours_at_the_top_Å": "N 2.00, N 2.00, N 2.17, N 2.43, N 2.44, Si 2.46, Si 2.46, N 2.60", "next_site_eV": 1.22, "neighbours_there_Å": "N 2.07, N 2.14, N 2.18, N 2.23, N 2.32", "guest_moves_Å": 5.1, "film's_largest_move_Å": 2.5, "lesser_sites_passed": 1}, {"top_eV": 2.72, "top_is": "the highest point of a pull or a band, as no saddle converged", "neighbours_at_the_top_Å": "N 2.02, N 2.30, N 2.33", "next_site_eV": 1.64, "neighbours_there_Å": "N 2.07, H 2.17, N 2.33, N 2.38, N 2.52", "guest_moves_Å": 3.1, "film's_largest_move_Å": 1.7, "lesser_sites_passed": 1}, {"top_eV": 2.71, "neighbours_at_the_top_Å": "N 2.11, N 2.20, H 2.22, H 2.25, N 2.29, N 2.56", "next_site_eV": 2.43, "neighbours_there_Å": "N 2.10, N 2.18, N 2.18, N 2.27", "guest_moves_Å": 2.7, "film's_largest_move_Å": 1.0}, {"top_eV": 2.94, "neighbours_at_the_top_Å": "N 1.95, N 2.17", "next_site_eV": 2.17, "neighbours_there_Å": "N 2.09, N 2.30, N 2.30, N 2.39, N 2.47", "guest_moves_Å": 2.5, "film's_largest_move_Å": 1.1}], "film's_bonds_changed_at_the_end": {"broken": {"Si–N": 1}, "made": {"Si–N": 1}}, "lasting_change_in_the_film_eV": 0.11}}, "cell 2": {"search": "11 paths that a learned potential proposed, 269 pulls (65 of them drawing together atoms of the film that had lost a bond) and 22 bands met 225 sites and 64 converged saddles, in 20,027 force calls, of which the last 4,472 gained little or nothing.", "barrier_eV": {"r²SCAN": 2.33, "r²SCAN+rVV10": 2.37, "PBEsol": 2.13, "HSE06": 2.3, "DD-PBE0": 2.34}, "r²SCAN": {"lowest_site": {"film's_bonds_changed": {"broken": {"N–H": 1}}, "neighbours_Å": "H 1.72, N 2.02, N 2.34, N 2.38", "guest's_Bader_charge_e": 1.29, "cell's_moment_μB": 5.0, "guest's_Hirshfeld_moment_μB": 4.5, "highest_filled_level": {"over_the_film's_valence_edge_eV": 1.33, "share_on_the_guest": 0.42}, "lowest_empty_level": {"over_the_film's_valence_edge_eV": 3.89, "share_on_the_guest": 0.6}, "film's_strain_energy_eV": 5.05, "atoms_within_3.6_Å_of_the_guest_xyz": "H -0.98 -0.69 -1.24; N -0.84 1.29 1.30; N 1.42 1.84 -0.31; N 1.20 -2.03 -0.32; H 0.93 -2.09 -1.30; H -1.46 0.49 -2.22; N 0.97 -0.13 2.58; H -2.43 -1.43 -0.15; N -0.84 -2.23 1.68; Si 0.20 1.46 2.61; H -2.03 0.20 2.24; H 1.14 0.84 -2.74; Si 0.05 -3.10 0.45; Si 1.32 2.12 -2.03; Si -1.68 2.69 0.91; Si 2.92 -1.65 -0.25; Si 3.12 1.31 0.13; N 3.30 -0.09 -0.81; Si 0.25 -1.69 2.96; Si 1.00 3.26 0.65; N -2.28 2.58 -0.68; N -1.65 1.26 -2.87"}, "highest_top": {"distance_from_the_lowest_site_Å": 5.9, "film's_bonds_changed_since_then": {"broken": {"N–H": 1}, "made": {"N–H": 1}}, "neighbours_Å": "H 1.77, H 1.89, H 2.01, N 2.24", "guest's_Bader_charge_e": 1.32, "cell's_moment_μB": 5.0, "guest's_Hirshfeld_moment_μB": 4.56, "lowest_empty_level": {"over_the_film's_valence_edge_eV": 2.68, "share_on_the_guest": 0.76}, "film's_strain_energy_eV": 6.52, "atoms_within_3.6_Å_of_the_guest_xyz": "H 1.58 0.76 0.21; H -0.22 0.39 1.84; H 0.94 0.05 -1.78; N -1.65 -1.35 0.66; H -1.80 -0.70 1.43; Si 2.42 0.32 -1.31; H 2.72 -0.88 0.68; N 0.49 -2.92 0.46; H -1.59 -0.18 -2.55; N -2.21 1.81 1.18; N 2.90 -1.09 -0.29; Si -0.78 -2.60 1.55; H -0.90 2.74 -1.25; Si -1.32 1.14 2.64; N -0.48 3.18 -0.43; H -0.22 -1.86 2.67; H 1.82 0.45 2.82"}, "hops": [{"top_eV": 1.02, "neighbours_at_the_top_Å": "N 1.98, H 2.15, N 2.21, N 2.45", "next_site_eV": 0.34, "neighbours_there_Å": "N 2.00, N 2.06, N 2.29, N 2.48", "guest_moves_Å": 2.1, "film's_largest_move_Å": 2.4}, {"top_eV": 1.03, "neighbours_at_the_top_Å": "H 1.86, H 1.89, N 2.01, N 2.41, N 2.62", "next_site_eV": 0.31, "neighbours_there_Å": "H 1.72, N 1.99, N 2.30", "guest_moves_Å": 1.0, "film's_largest_move_Å": 3.3, "lesser_sites_passed": 2}, {"top_eV": 2.33, "neighbours_at_the_top_Å": "H 1.77, H 1.89, H 2.01, N 2.24", "next_site_eV": 1.51, "neighbours_there_Å": "H 1.82, H 1.97, H 2.00, N 2.13, N 2.36", "guest_moves_Å": 4.6, "film's_largest_move_Å": 3.2, "lesser_sites_passed": 1}, {"top_eV": 1.93, "top_is": "the highest point of a pull or a band, as no saddle converged", "neighbours_at_the_top_Å": "H 1.94, H 2.06, N 2.08, N 2.44", "next_site_eV": 1.08, "neighbours_there_Å": "N 1.96, N 2.29, N 2.38, N 2.44, N 2.46", "guest_moves_Å": 2.3, "film's_largest_move_Å": 2.2}, {"top_eV": 1.96, "neighbours_at_the_top_Å": "H 1.66, N 2.28, N 2.45, N 2.57", "next_site_eV": 1.15, "neighbours_there_Å": "H 1.70, N 2.27, N 2.34, N 2.37", "guest_moves_Å": 6.5, "film's_largest_move_Å": 2.3, "lesser_sites_passed": 4}, {"top_eV": 1.8, "top_is": "the highest point of a pull or a band, as no saddle converged", "neighbours_at_the_top_Å": "N 2.06, N 2.19, N 2.53, N 2.58", "next_site_eV": 1.56, "neighbours_there_Å": "N 2.13, N 2.25, N 2.31", "guest_moves_Å": 3.3, "film's_largest_move_Å": 2.1, "lesser_sites_passed": 2}], "film's_bonds_changed_at_the_end": {"broken": {"Si–H": 1, "N–H": 1}, "made": {"Si–H": 2, "N–H": 1}}, "lasting_change_in_the_film_eV": 4.52}}, "cell 3": {"search": "10 paths that a learned potential proposed, 323 pulls (43 of them drawing together atoms of the film that had lost a bond) and 12 bands met 203 sites and 57 converged saddles, in 17,921 force calls, of which the last 3,717 gained little or nothing.", "barrier_eV": {"r²SCAN": 2.47, "r²SCAN+rVV10": 2.47, "PBEsol": 2.43, "HSE06": 2.46, "DD-PBE0": 2.48}, "r²SCAN": {"lowest_site": {"film's_bonds_changed": {"broken": {"Si–N": 2, "N–H": 2}, "made": {"Si–N": 2, "Si–H": 1, "N–H": 1}}, "neighbours_Å": "H 1.95, N 1.98, N 2.34, N 2.41, N 2.53", "guest's_Bader_charge_e": 1.36, "cell's_moment_μB": 5.0, "guest's_Hirshfeld_moment_μB": 4.49, "lowest_empty_level": {"over_the_film's_valence_edge_eV": 3.22, "share_on_the_guest": 0.73}, "film's_strain_energy_eV": 3.02, "atoms_within_3.6_Å_of_the_guest_xyz": "H 1.19 0.43 -1.48; N -1.25 1.52 -0.19; N -1.48 -0.53 -1.73; N -0.04 -0.05 2.41; H -1.64 0.48 -1.76; N -2.28 -0.54 0.94; H 0.36 -2.50 -0.42; H 2.59 0.74 0.62; Si -2.50 1.12 0.90; Si -2.57 -1.24 -0.59; Si -1.44 -1.07 2.32; Si 1.54 -0.45 -2.68; H 1.46 -1.84 -2.29; N -1.04 -2.64 1.99; Si 3.35 -0.54 0.74; N 2.46 -1.44 1.98; Si -1.61 3.01 -0.83; N -2.08 -2.81 -0.42; Si -0.65 1.47 3.15; Si 1.41 -0.79 3.20"}, "highest_top": {"distance_from_the_lowest_site_Å": 5.9, "film's_bonds_changed_since_then": {"broken": {"N–H": 1}, "made": {"N–H": 1}}, "neighbours_Å": "H 2.12, N 2.25, N 2.28, N 2.30", "guest's_Bader_charge_e": 1.41, "cell's_moment_μB": 5.0, "guest's_Hirshfeld_moment_μB": 4.62, "lowest_empty_level": {"over_the_film's_valence_edge_eV": 1.8, "share_on_the_guest": 0.8}, "film's_strain_energy_eV": 5.24, "atoms_within_3.6_Å_of_the_guest_xyz": "H 0.50 1.77 1.05; N -0.30 -1.02 1.98; N 0.14 -0.04 -2.27; N 1.94 -1.08 0.60; N -0.42 2.15 0.80; H -2.23 0.11 -0.97; H -0.71 -1.89 1.60; H -0.21 -0.94 -2.62; H 2.12 -1.96 0.10; N -2.36 0.91 -1.59; Si 1.41 -1.40 2.28; Si 3.11 0.15 0.01; N 2.62 1.02 -1.43; Si -1.10 1.31 -2.66; H -2.42 -2.08 0.59; Si 1.89 0.12 -2.75; Si 0.09 3.30 -0.53; N 2.75 1.37 1.35; N -0.12 2.65 -2.12"}, "hops": [{"top_eV": 2.4, "neighbours_at_the_top_Å": "H 2.06, N 2.11, N 2.34", "next_site_eV": 1.71, "neighbours_there_Å": "H 2.03, N 2.14, N 2.21, N 2.37", "guest_moves_Å": 6.0, "film's_largest_move_Å": 1.1, "lesser_sites_passed": 1}, {"top_eV": 2.47, "neighbours_at_the_top_Å": "H 2.12, N 2.25, N 2.28, N 2.30", "next_site_eV": 1.84, "neighbours_there_Å": "H 1.94, N 2.11, N 2.24, N 2.40", "guest_moves_Å": 0.2, "film's_largest_move_Å": 2.5}, {"top_eV": 2.03, "neighbours_at_the_top_Å": "H 1.76, N 2.02, N 2.06", "next_site_eV": 1.09, "neighbours_there_Å": "H 1.96, N 2.04, N 2.09, N 2.14, N 2.70", "guest_moves_Å": 2.2, "film's_largest_move_Å": 1.0}, {"top_eV": 1.3, "neighbours_at_the_top_Å": "H 1.89, N 1.99, N 2.17, N 2.44, N 2.45, Si 2.51, N 2.62", "next_site_eV": 0.0, "neighbours_there_Å": "H 1.95, N 1.98, N 2.34, N 2.41, N 2.53", "guest_moves_Å": 4.6, "film's_largest_move_Å": 1.2, "lesser_sites_passed": 1}], "film's_bonds_changed_at_the_end": "none", "lasting_change_in_the_film_eV": 0.0}}, "cell 4": {"search": "4 paths that a learned potential proposed, 244 pulls (24 of them drawing together atoms of the film that had lost a bond) and 7 bands met 134 sites and 38 converged saddles, in 11,196 force calls, of which the last 3,797 gained little or nothing.", "barrier_eV": {"r²SCAN": 2.74, "r²SCAN+rVV10": 2.71, "PBEsol": 2.49, "HSE06": 2.69, "DD-PBE0": 2.71}, "r²SCAN": {"lowest_site": {"film's_bonds_changed": {"broken": {"N–H": 1}, "made": {"Si–H": 1}}, "neighbours_Å": "H 1.79, N 1.97, N 1.99", "guest's_Bader_charge_e": 1.31, "cell's_moment_μB": 5.0, "guest's_Hirshfeld_moment_μB": 4.5, "highest_filled_level": {"over_the_film's_valence_edge_eV": 0.83, "share_on_the_guest": 0.36}, "lowest_empty_level": {"over_the_film's_valence_edge_eV": 3.5, "share_on_the_guest": 0.74}, "film's_strain_energy_eV": 5.6, "atoms_within_3.6_Å_of_the_guest_xyz": "H -0.83 -0.75 -1.39; N 1.12 -1.62 -0.04; N -0.10 1.97 -0.23; H -1.76 1.11 -1.94; Si 1.44 2.52 -0.75; Si -0.41 -0.54 -2.92; N 1.21 0.17 -2.75; N 2.68 1.42 0.00; Si 2.46 -1.65 1.03; Si 1.02 -2.75 -1.31; Si -1.46 2.87 0.25; N 2.42 -0.39 2.18; Si 2.60 1.27 1.74; N -1.68 0.70 -2.87; H 1.50 2.07 2.29; N -3.39 0.40 0.58"}, "highest_top": {"distance_from_the_lowest_site_Å": 9.9, "film's_bonds_changed_since_then": {"broken": {"Si–N": 1, "Si–H": 2}, "made": {"Si–N": 1, "N–H": 1}}, "neighbours_Å": "H 1.67, N 2.13, N 2.19, N 2.20", "guest's_Bader_charge_e": 1.25, "cell's_moment_μB": 5.0, "guest's_Hirshfeld_moment_μB": 4.43, "highest_filled_level": {"over_the_film's_valence_edge_eV": 1.35, "share_on_the_guest": 0.26}, "film's_strain_energy_eV": 6.79, "atoms_within_3.6_Å_of_the_guest_xyz": "H -0.08 1.41 0.90; N -1.93 -0.79 0.45; N -0.53 0.37 -2.09; N 1.54 -1.01 1.21; H 2.04 1.08 -0.11; H -0.91 1.25 -1.74; H 1.42 -0.36 2.00; H -1.93 -0.75 1.47; Si 2.72 -0.20 0.19; H 0.29 1.03 2.63; Si -2.05 -2.46 -0.17; Si -3.19 0.36 -0.06; Si -1.95 -0.56 -2.54; N -1.84 -2.13 -1.88; N 3.06 -0.94 -1.32; Si 0.53 0.86 -3.44"}, "hops": [{"top_eV": 2.39, "neighbours_at_the_top_Å": "H 1.82, N 2.00, N 2.35", "next_site_eV": 1.59, "neighbours_there_Å": "N 2.08, N 2.17, Si 2.47", "guest_moves_Å": 2.1, "film's_largest_move_Å": 2.1, "lesser_sites_passed": 3}, {"top_eV": 2.61, "neighbours_at_the_top_Å": "N 2.13", "next_site_eV": 1.96, "neighbours_there_Å": "N 2.37, N 2.40", "guest_moves_Å": 3.0, "film's_largest_move_Å": 1.8}, {"top_eV": 2.58, "neighbours_at_the_top_Å": "N 2.31, N 2.33", "next_site_eV": 1.5, "neighbours_there_Å": "H 1.69, H 2.19, N 2.35, Si 2.60", "guest_moves_Å": 4.3, "film's_largest_move_Å": 3.0, "lesser_sites_passed": 3}, {"top_eV": 1.95, "neighbours_at_the_top_Å": "H 2.08, H 2.12, N 2.24, Si 2.40, N 2.68", "next_site_eV": 0.79, "neighbours_there_Å": "N 2.33, N 2.33, N 2.50, Si 2.54", "guest_moves_Å": 2.7, "film's_largest_move_Å": 1.6, "lesser_sites_passed": 2}, {"top_eV": 2.67, "top_is": "the highest point of a pull or a band, as no saddle converged", "neighbours_at_the_top_Å": "H 1.64, H 2.22, N 2.28, N 2.47, N 2.63, Si 2.70", "next_site_eV": 2.31, "neighbours_there_Å": "H 1.66, H 1.97, N 2.25, H 2.29, Si 2.56", "guest_moves_Å": 0.9, "film's_largest_move_Å": 4.0, "lesser_sites_passed": 1}, {"top_eV": 2.74, "neighbours_at_the_top_Å": "H 1.67, N 2.13, N 2.19, N 2.20", "next_site_eV": 2.06, "neighbours_there_Å": "N 2.11, H 2.14, N 2.20, N 2.22, N 2.38", "guest_moves_Å": 4.2, "film's_largest_move_Å": 2.6, "lesser_sites_passed": 1}], "film's_bonds_changed_at_the_end": {"broken": {"Si–N": 1, "Si–H": 1}, "made": {"Si–N": 1, "N–H": 1}}, "lasting_change_in_the_film_eV": -0.29}}}, "doubts": ["Some of these results are doubtful; see the notes after them."], "notes_on_the_results": {"doubts": ["In cell 2 the guest leaves the film damaged, so a lower way probably exists, which may be a collective one.", "In the single step over the highest top in cell 3, one of the film's atoms moves 2.5 Å, and the guest only 0.2 Å. That may be what frees the guest, or a lower chain may avoid it.", "At the lowest site in cell 4, the guest binds to or undoes a flaw of the cell's own (N with 2 bonds), which may hold some of the charge, and may be rarer in a real film."]}, "run_times": ["further relaxations at one charge, in r²SCAN at the searches' cutoff, in our DFT code, 4 runs (133 atoms): 119 to 152 s each on one H100.", "a stretch of the search for hops, in r²SCAN at the searches' cutoff, in our DFT code, 9 runs (133 atoms): 497 to 2,424 s each on one H100.", "relaxations of the film with the guest taken out, in r²SCAN at the searches' cutoff, in our DFT code, 5 runs (132 atoms): 176 to 422 s each on 4 vCPUs (AMD EPYC 9755).", "single points in r²SCAN, with the search for lower states, in our DFT code, 17 runs (132 to 133 atoms): 61 to 1,122 s each on 8 vCPUs (AMD EPYC 9755, Intel Xeon 6975P-C).", "searches for saddles and their ends with a learned potential, and not DFT, 8 runs (133 atoms): 260 to 1,061 s each on one shared H100.", "saddles from proposed paths, in r²SCAN at the searches' cutoff, in our DFT code, 4 runs (133 atoms): 172 to 573 s each on one H100.", "bands that could complete a lower chain, in r²SCAN at the searches' cutoff, in our DFT code, 3 runs (133 atoms): 30 to 88 s each on one H100.", "single points in r²SCAN, then r²SCAN+rVV10, then PBEsol, with the search for lower states, in our DFT code, 10 runs (133 atoms): 171 to 290 s each on 8 vCPUs (AMD EPYC 9755).", "single points in HSE06, then DD-PBE0, with the search for lower states, in our DFT code, 10 runs (133 atoms): 25 to 50 s each on one H100."]}